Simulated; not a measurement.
{"formula": "ScN", "space_group": "Fm-3m", "property": "point defect", "of": {"defect": "P on N's site"}, "method": {"name": "DD-RSH-CAM supercell at one k-point, with the atoms relaxed from where r²SCAN left them after a search in PBEsol, and corrected for its size, with r²SCAN's changes of energy in a larger supercell of 128 atoms", "program": "VASP 6.6.1, with our DFT code for the band gap and the permittivities, and pydefect 0.10.1 for the correction", "known_error": "This sort of defect wasn't checked systematically, but donors' levels deeper than 0.1 eV were 0.4 eV from measured ones on average, and anion vacancies' 0.2 eV; those tests had no larger supercell and no relaxation in the hybrid."}, "notes": ["An electron that might trap itself beside it wasn't sought. Only the nearest neighbours are listed, so longer bonds may be left out."], "caution": "The crystal's structure or ground state is in some doubt; see the notes after the results.", "structure": {"cell": {"a": 4.498}, "sites": [["Sc", "4a", 0, 0, 0], ["N", "4b", 0.5, 0.5, 0.5]], "relaxed_in": "r²SCAN", "starting_structure": "a measured one from the Crystallography Open Database"}, "values": {"host_band_gap_eV": 0.95, "stable_charges": [0], "transition_levels": []}, "ground_state": {"method": "r²SCAN", "program": "our DFT code", "energy_above_hull_meV_per_atom": 0, "magnetic_order": "none"}, "notes_on_the_results": {"notes": ["Charges from +2 to −2 were calculated, in a supercell of 54 atoms whose images lie 9.5 Å apart. There, at one mean-value k-point, away from Γ, VASP relaxed 13 defect structures with PBEsol, and then, with r²SCAN, the best at each charge that the defect held. A relaxation stops, often at its first step in the second functional, once it is predicted to gain under 4 meV more in the first or 8 meV in the second, and that gain is counted. One that runs out of steps may have up to 50 meV left. The size correction (after Kumagai and Oba) uses a static permittivity of 50.", "VASP then relaxed the perfect cell and two of the defect's structures in DD-RSH-CAM, on the same lattice. The perfect cell's atoms hardly moved. The valence-band top is the perfect cell's highest level, moved by r²SCAN's step from its k-point to the true top, and the gap of 0.9 eV is DD-RSH-CAM's by our DFT code. DD-RSH-CAM's share of exact exchange falls from 100% at short range to 10% at long range, which is the inverse of the crystal's electronic permittivity, and is half way between at 0.3 Å.", "With r²SCAN, VASP also relaxed the states that are stable or nearly so in a larger supercell, of 128 atoms whose images lie 12.7 Å apart, and corrected them likewise. That changed their energies by −0.06 eV at 0. DD-RSH-CAM wasn't run in that cell, and its energies at those charges are given the same changes.", "The defect is neutral at every Fermi level, with no level found in the gap. No positive state was found to be stable in the gap. No negative state was found to be stable in the gap.", "Counting from the valence-band top, the study from r²SCAN's energies, in HSE06's gap of 0.9 eV, has no level in the gap.", "At a charge of 0, it has 6 Sc at 2.39 Å, where N had 6 Sc at 2.25 Å.", "The defect's own relaxation in DD-RSH-CAM gained 0.01 eV at +2 and 0.00 eV at 0.", "The remaining notes are on the crystal's structure and ground state.", "In r²SCAN, a gap as narrow as this crystal's is often half the real one, or less."]}, "run_times": {"this_property": ["Our DFT code, r²SCAN DFPT permittivity and Born charges with their ground state (2 atoms, 10×10×10 k-mesh, 14×14×14 k-mesh for the density and further k-points of its own for the field's response): 14 s on 4 vCPUs (AMD EPYC).", "Our DFT code, RPA@r²SCAN dielectric matrix at one q-point with its ground state (2 atoms, 16 k-points, 204 empty bands, 150 eV screening cutoff): 2 s on 4 vCPUs (AMD EPYC).", "Our DFT code, DD-RSH-CAM single point (2 atoms, 9×9×9 k-mesh): 6 s on 16 vCPUs (AMD EPYC).", "Our DFT code, DD-RSH-CAM's screened stand-in single point with band energies (2 atoms, 9×9×9 k-mesh, bands at 1 k-point): 9 s on 16 vCPUs (AMD EPYC).", "Our DFT code, r²SCAN single point (2 atoms, 7×7×7 k-mesh): 4 s on 4 vCPUs (AMD EPYC).", "Our DFT code, HSE06 single point with band energies (2 atoms, 9×9×9 k-mesh, bands at 1 k-point): 7 s on 16 vCPUs (AMD EPYC).", "Our DFT code, r²SCAN single point with band energies (2 atoms, 9×9×9 k-mesh, bands at 4 k-points): 3 s on 4 vCPUs (AMD EPYC).", "Our DFT code, r²SCAN DFPT Γ-point phonons, permittivity and Born charges with their ground state (2 atoms, 10×10×10 k-mesh, 14×14×14 k-mesh for the density and further k-points of its own for the field's response): 13 s on 4 vCPUs (AMD EPYC).", "pydefect, finite-size charge corrections, 14 runs: 2 to 4 s each on 4 vCPUs (AMD EPYC), summing to 32 s.", "Its runs, timed or not, include those on the perfect crystal, and the semilocal search for the defect's structures."]}}